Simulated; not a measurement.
{"series": "Ions by the loss of I from SiCl2IX, in the gas", "what_changes": "the ligand X", "about": "These values are gathered from the members' own records, and the series may have further members that aren't given here. A pair of members is compared in the methods that have both. The methods disagree on it if two put it in opposite orders, each by more than any stated margin, and it's otherwise too close to tell if one is within that margin. Signs are counted likewise. A percentage is null where the mean size is within the margin. Agreement between methods doesn't show that they're right.", "quantities": [{"quantity": "the threshold at 0 K of dissociative attachment, with the electron on what is lost, in eV", "methods_and_checks": ["A threshold is the least energy that an electron has to bring for the parts at rest, with no barrier or resonance calculated, and a negative one means that the step gives out energy. Single points in PySCF, in a triple-zeta basis with diffuse functions (quadruple zeta for CCSD(T)), on ωB97X-D3(BJ) structures, with a shared spin–orbit shift and, unless the value is vertical, zero-point energy. A member may never have been made. Each ion has the lowest form that any start reached. Other isomers weren't searched for, and may lie lower. Thresholds of attachment aren't checked against measurements."], "members": [{"member": "e⁻ + SiHCl2I → SiHCl2 + I⁻ (X = H)", "ωB97M-V": 0.19, "PBE0-D3(BJ)": 0.14, "r²SCAN-D4": 0.03, "B2GP-PLYP-D3(BJ)": 0.21, "CCSD(T)": 0.17}, {"member": "e⁻ + SiFCl2I → SiFCl2 + I⁻ (X = F)", "ωB97M-V": 0.26, "PBE0-D3(BJ)": 0.19, "r²SCAN-D4": 0.08, "B2GP-PLYP-D3(BJ)": 0.26, "CCSD(T)": 0.23}, {"member": "e⁻ + SiCl2BrI → SiCl2Br + I⁻ (X = Br)", "ωB97M-V": 0.1, "PBE0-D3(BJ)": 0.04, "r²SCAN-D4": -0.09, "B2GP-PLYP-D3(BJ)": 0.12, "CCSD(T)": 0.07}], "agreement": {"margin": 0.05, "all methods": {"on_each_member's_sign": {"agree": 1, "disagree": 1, "too_close_to_tell": 1}, "on_each_pair's_order": {"agree": 2, "disagree": 0, "too_close_to_tell": 1}}, "PBE0-D3(BJ) against ωB97M-V": {"on_each_member's_sign": {"agree": 2, "disagree": 0, "too_close_to_tell": 1}, "on_each_pair's_order": {"agree": 2, "disagree": 0, "too_close_to_tell": 1}, "mean_difference": -0.06, "mean_absolute_difference_as_percent_of_the_mean_size": 32.7, "mean_absolute_difference_in_changes_between_members_as_percent_of_their_mean_size": 12.5}, "r²SCAN-D4 against ωB97M-V": {"on_each_member's_sign": {"agree": 1, "disagree": 1, "too_close_to_tell": 1}, "on_each_pair's_order": {"agree": 2, "disagree": 0, "too_close_to_tell": 1}, "mean_difference": -0.177, "mean_absolute_difference_as_percent_of_the_mean_size": 96.4, "mean_absolute_difference_in_changes_between_members_as_percent_of_their_mean_size": 18.8}, "B2GP-PLYP-D3(BJ) against ωB97M-V": {"on_each_member's_sign": {"agree": 3, "disagree": 0}, "on_each_pair's_order": {"agree": 2, "disagree": 0, "too_close_to_tell": 1}, "mean_difference": 0.0133, "mean_absolute_difference_as_percent_of_the_mean_size": 7.3, "mean_absolute_difference_in_changes_between_members_as_percent_of_their_mean_size": 12.5}, "CCSD(T) against ωB97M-V": {"on_each_member's_sign": {"agree": 3, "disagree": 0}, "on_each_pair's_order": {"agree": 3, "disagree": 0}, "mean_difference": -0.0267, "mean_absolute_difference_as_percent_of_the_mean_size": 14.5, "mean_absolute_difference_in_changes_between_members_as_percent_of_their_mean_size": 6.3}}}, {"quantity": "the threshold at 0 K of dissociative ionisation, in eV", "methods_and_checks": ["A threshold is the least energy that an electron has to bring for the parts at rest, with no barrier or resonance calculated, and a negative one means that the step gives out energy. Single points in PySCF, in a triple-zeta basis with diffuse functions (quadruple zeta for CCSD(T)), on ωB97X-D3(BJ) structures, with a shared spin–orbit shift and, unless the value is vertical, zero-point energy. A member may never have been made. Each ion has the lowest form that any start reached. Other isomers weren't searched for, and may lie lower. The check that follows covers only the members that are marked as within it. On 16 measured thresholds of dissociative ionisation (of halomethanes, three hydrides and three carbonyls), ωB97M-V is off by a mean of 0.25 eV (2.1%), which passes the limit of 3% that was set beforehand, as do its trends."], "members": [{"member": "e⁻ + SiHCl2I → SiHCl2⁺ + I + 2 e⁻ (X = H)", "ωB97M-V": 10.8, "PBE0-D3(BJ)": 11.0, "r²SCAN-D4": 10.96, "B2GP-PLYP-D3(BJ)": 10.88, "CCSD(T)": 10.88}, {"member": "e⁻ + SiFCl2I → SiFCl2⁺ + I + 2 e⁻ (X = F)", "ωB97M-V": 11.23, "PBE0-D3(BJ)": 11.41, "r²SCAN-D4": 11.36, "B2GP-PLYP-D3(BJ)": 11.3, "CCSD(T)": 11.29}, {"member": "e⁻ + SiCl2BrI → SiCl2Br⁺ + I + 2 e⁻ (X = Br)", "ωB97M-V": 10.7, "PBE0-D3(BJ)": 10.86, "r²SCAN-D4": 10.79, "B2GP-PLYP-D3(BJ)": 10.77, "CCSD(T)": 10.75}], "agreement": {"margin": 0.05, "all methods": {"on_each_member's_sign": {"agree": 3, "disagree": 0}, "on_each_pair's_order": {"agree": 3, "disagree": 0}}, "PBE0-D3(BJ) against ωB97M-V": {"on_each_member's_sign": {"agree": 3, "disagree": 0}, "on_each_pair's_order": {"agree": 3, "disagree": 0}, "mean_difference": 0.18, "mean_absolute_difference_as_percent_of_the_mean_size": 1.6, "mean_absolute_difference_in_changes_between_members_as_percent_of_their_mean_size": 7.5}, "r²SCAN-D4 against ωB97M-V": {"on_each_member's_sign": {"agree": 3, "disagree": 0}, "on_each_pair's_order": {"agree": 3, "disagree": 0}, "mean_difference": 0.127, "mean_absolute_difference_as_percent_of_the_mean_size": 1.2, "mean_absolute_difference_in_changes_between_members_as_percent_of_their_mean_size": 13.2}, "B2GP-PLYP-D3(BJ) against ωB97M-V": {"on_each_member's_sign": {"agree": 3, "disagree": 0}, "on_each_pair's_order": {"agree": 3, "disagree": 0}, "mean_difference": 0.0733, "mean_absolute_difference_as_percent_of_the_mean_size": 0.7, "mean_absolute_difference_in_changes_between_members_as_percent_of_their_mean_size": 1.9}, "CCSD(T) against ωB97M-V": {"on_each_member's_sign": {"agree": 3, "disagree": 0}, "on_each_pair's_order": {"agree": 3, "disagree": 0}, "mean_difference": 0.0633, "mean_absolute_difference_as_percent_of_the_mean_size": 0.6, "mean_absolute_difference_in_changes_between_members_as_percent_of_their_mean_size": 5.7}}}, {"quantity": "the threshold at 0 K of dissociative attachment, with the electron on what remains, in eV", "methods_and_checks": ["A threshold is the least energy that an electron has to bring for the parts at rest, with no barrier or resonance calculated, and a negative one means that the step gives out energy. Single points in PySCF, in a triple-zeta basis with diffuse functions (quadruple zeta for CCSD(T)), on ωB97X-D3(BJ) structures, with a shared spin–orbit shift and, unless the value is vertical, zero-point energy. A member may never have been made. Each ion has the lowest form that any start reached. Other isomers weren't searched for, and may lie lower. Thresholds of attachment aren't checked against measurements."], "members": [{"member": "e⁻ + SiHCl2I → SiHCl2⁻ + I (X = H)", "ωB97M-V": 0.69, "PBE0-D3(BJ)": 0.89, "r²SCAN-D4": 0.9, "B2GP-PLYP-D3(BJ)": 0.87, "CCSD(T)": 0.77}, {"member": "e⁻ + SiFCl2I → SiFCl2⁻ + I (X = F)", "ωB97M-V": 0.27, "PBE0-D3(BJ)": 0.48, "r²SCAN-D4": 0.52, "B2GP-PLYP-D3(BJ)": 0.45, "CCSD(T)": 0.38}, {"member": "e⁻ + SiCl2BrI → SiCl2Br⁻ + I (X = Br)", "ωB97M-V": -0.07, "PBE0-D3(BJ)": 0.14, "r²SCAN-D4": 0.14, "B2GP-PLYP-D3(BJ)": 0.11, "CCSD(T)": 0.02}], "agreement": {"margin": 0.05, "all methods": {"on_each_member's_sign": {"agree": 2, "disagree": 1}, "on_each_pair's_order": {"agree": 3, "disagree": 0}}, "PBE0-D3(BJ) against ωB97M-V": {"on_each_member's_sign": {"agree": 2, "disagree": 1}, "on_each_pair's_order": {"agree": 3, "disagree": 0}, "mean_difference": 0.207, "mean_absolute_difference_as_percent_of_the_mean_size": 60.2, "mean_absolute_difference_in_changes_between_members_as_percent_of_their_mean_size": 1.3}, "r²SCAN-D4 against ωB97M-V": {"on_each_member's_sign": {"agree": 2, "disagree": 1}, "on_each_pair's_order": {"agree": 3, "disagree": 0}, "mean_difference": 0.223, "mean_absolute_difference_as_percent_of_the_mean_size": 65.0, "mean_absolute_difference_in_changes_between_members_as_percent_of_their_mean_size": 5.3}, "B2GP-PLYP-D3(BJ) against ωB97M-V": {"on_each_member's_sign": {"agree": 2, "disagree": 1}, "on_each_pair's_order": {"agree": 3, "disagree": 0}, "mean_difference": 0.18, "mean_absolute_difference_as_percent_of_the_mean_size": 52.4, "mean_absolute_difference_in_changes_between_members_as_percent_of_their_mean_size": 0.0}, "CCSD(T) against ωB97M-V": {"on_each_member's_sign": {"agree": 2, "disagree": 0, "too_close_to_tell": 1}, "on_each_pair's_order": {"agree": 3, "disagree": 0}, "mean_difference": 0.0933, "mean_absolute_difference_as_percent_of_the_mean_size": 27.2, "mean_absolute_difference_in_changes_between_members_as_percent_of_their_mean_size": 3.9}}}]}